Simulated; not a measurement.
{"formula": "Ca11InP9", "space_group": "Iba2", "property": "electric field gradients and quadrupole couplings", "method": {"name": "r²SCAN", "program": "dft", "known_error": "In our tests on 74 crystals, 83 quadrupole couplings of various elements lay typically 10% from the measured ones, and within 25% four times in five, though small ones can be far off."}, "notes": ["The gradients are for atoms at rest. Vzz is the tensor's principal value of largest size. A coupling is the size of eQVzz/h, for the isotope's tabulated quadrupole moment Q (Stone, IAEA, INDC(NDS)-0833, 2021). A site's number counts its element's sites in the structure's order.", "Spin–orbit coupling is left out, which can move the gradients at and beside In. In our tests it moved some heavy elements' by next to nothing, and Bi's in Bi₂Se₃ by over half.", "The remaining notes are on the crystal's structure and ground state.", "The gap in r²SCAN is typically 20 to 30% too narrow, by our tests."], "caution": "Some of these results are doubtful; see the notes after them.", "structure": {"cell": {"a": 10.895, "b": 11.769, "c": 15.229}, "sites": [["Ca", "4a", 0, 0, 0], ["Ca", "8c", 0.0806, 0.2786, 0.0202], ["Ca", "8c", 0.0923, 0.2761, 0.335], ["Ca", "8c", 0.1576, 0.1881, 0.6758], ["Ca", "8c", 0.1817, 0.4483, 0.5479], ["Ca", "8c", 0.1845, 0.4487, 0.8065], ["In", "4a", 0, 0, 0.279], ["P", "4b", 0, 0.5, 0.4261], ["P", "8c", 0.0295, 0.4082, 0.1795], ["P", "8c", 0.135, 0.1224, 0.1736], ["P", "8c", 0.1451, 0.139, 0.8632], ["P", "8c", 0.1697, 0.1772, 0.4962]], "relaxed_in": "r²SCAN", "starting_structure": "a guess, made by putting other elements into another crystal's structure, and relaxing or resizing it with learned potentials"}, "values": {"sites": {"Ca1": {"Vzz_1e21_V_per_m2": -5.74, "asymmetry": 0.12, "isotope": "43Ca", "quadrupole_coupling_size_MHz": 5.67, "highest_NQR_line_MHz": 1.21}, "Ca2": {"Vzz_1e21_V_per_m2": -2.17, "asymmetry": 0.96, "isotope": "43Ca", "quadrupole_coupling_size_MHz": 2.14, "highest_NQR_line_MHz": 0.414}, "Ca3": {"Vzz_1e21_V_per_m2": -3.02, "asymmetry": 0.32, "isotope": "43Ca", "quadrupole_coupling_size_MHz": 2.98, "highest_NQR_line_MHz": 0.631}, "Ca4": {"Vzz_1e21_V_per_m2": -4.89, "asymmetry": 0.24, "isotope": "43Ca", "quadrupole_coupling_size_MHz": 4.83, "highest_NQR_line_MHz": 1.03}, "Ca5": {"Vzz_1e21_V_per_m2": -3.88, "asymmetry": 0.26, "isotope": "43Ca", "quadrupole_coupling_size_MHz": 3.83, "highest_NQR_line_MHz": 0.814}, "Ca6": {"Vzz_1e21_V_per_m2": -3.89, "asymmetry": 0.61, "isotope": "43Ca", "quadrupole_coupling_size_MHz": 3.84, "highest_NQR_line_MHz": 0.791}, "In": {"Vzz_1e21_V_per_m2": -5.9, "asymmetry": 0.3, "Vzz_axis": "at 29° to its shortest bond (to P)", "isotope": "115In", "quadrupole_coupling_size_MHz": 110, "highest_NQR_line_MHz": 18.2}, "P1": {"Vzz_1e21_V_per_m2": 3.67, "asymmetry": 0.1}, "P2": {"Vzz_1e21_V_per_m2": 9.22, "asymmetry": 0.58}, "P3": {"Vzz_1e21_V_per_m2": 4.54, "asymmetry": 0.42}, "P4": {"Vzz_1e21_V_per_m2": 6.84, "asymmetry": 0.32}, "P5": {"Vzz_1e21_V_per_m2": 3.14, "asymmetry": 0.42}}}, "ground_state": {"method": "r²SCAN", "program": "dft", "energy_above_hull_meV_per_atom": 0, "magnetic_order": "none"}, "notes_on_the_results": {"notes": ["By Löwdin's projections, In's p orbital along the axis of Vzz holds 0.69 electrons, and the two across it 0.65 each on average. These counts move charge from anions to cations, so they compare only between sites with like neighbours, and to about 0.03 electron. In our tests an imbalance of under 0.2 electron followed the gradient poorly.", "Where the asymmetry is near 1, Vzz's sign and axis say little."]}, "run_times": {"this_property": ["r²SCAN single point with electric field gradients (42 atoms, 48 k-points): 40 s on 16 vCPUs (AMD EPYC).", "r²SCAN single point (42 atoms, 48 k-points): 33 s on 16 vCPUs (AMD EPYC).", "Together these used 19 vCPU-minutes."]}}